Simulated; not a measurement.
{"what": "The least recoil energy that knocks Co off a surface, as in sputtering and in the ion step of plasma atomic layer etching", "surface": "bare Co(0001)", "kick": "It's given to the Co atom, along the outward normal.", "series": "Other records change the material, its ending, the modifier, its coverage, the kicked atoms or the angle.", "method": "Born–Oppenheimer molecular dynamics in plane-wave PAW DFT, with r²SCAN in VASP, a cutoff of 400 eV and no dipole correction. It has a shifted 2×2 mesh, Gaussian smearing of 0.2 eV, whose free energy it follows, and the PAW file Co.", "search": "The kicked atoms are given one common velocity, and the rest start still, at 0 K. Velocity Verlet moves them on VASP's forces, with no thermostat and a time step that keeps each move under about 0.1 Å. As bonds stretch, the electrons are solved again from spin-polarised starts, and a lower state is taken. A trial near the threshold then goes back to about where that state became the lower. The energy that it still gains is added to the outward motion of the kicked atoms and their ligands. A trial ends once the leading atom has turned back, or has come clear, with whatever it carries, by 2.5 Å more than the covalent radii's sum and at least 4 Å, or by 0.8 Å less once it's over the whole slab and pulled by under 0.2 eV/Å. One that does neither in 1.6 ps or 700 steps, or that nears the slab's next image, counts as not leaving. One that is clear counts as leaving if it has energy to spare. That is its kinetic energy along the normal, less the binding that remains and the numerical drift of the total energy, of which a hot molecule, or one with atoms that weren't kicked, is charged only its rise's share. The binding comes from the slab and the fragment calculated apart, each neutral and as it stands. Kicks are tried until one that takes it off and one that doesn't lie within 6%. That assumes that a stronger kick never does less, which can fail where the atom runs into others or can take them with it. Where that seemed likely, a weaker kick was tried too.", "limits": "This is one site and one direction, and counts only the first flight. What leaves is taken to be neutral, and the electrons stay in their lowest state that was found. Their total spin is free to change, which a real flight may be too quick for, and would then cost more. There are no vibrations, which would spread the threshold, and no spin–orbit coupling, which would lower it for a heavy open-shell atom. It isn't the ion energy at which sputtering begins, since an ion passes on only part of its energy, and that has to be turned outwards.", "check_against_measurements": "Three thresholds in r²SCAN were checked against electron-beam damage. A threshold's largest part is the energy to free an atom, which was checked by 24 elements' cohesive energies, without zero-point or spin–orbit terms. In r²SCAN those are a mean of 0.36 eV (6%) off, and the differences between elements 0.51 eV (25%), of which 94% have the right sign. The three thresholds meet the marks that were set beforehand, but those differences miss theirs, of 20%, so a comparison between elemental solids is rough. Co's own cohesive energy is 4.65 eV, 6.0% over the measured one (Kittel, 2005).", "slab": "Co₆₀, over 63 Å². The slab was cut from the bulk crystal, with 5 atomic layers. The lowest 2 are held at the bulk's places. Its lattice is r²SCAN+rVV10's, from our DFT code. Its free atoms were relaxed in r²SCAN in VASP, to a largest force of 0.04 eV/Å. The relaxation was local, and in this one cell, so it can miss a reconstruction of the real face.", "threshold_in_r²SCAN": {"eV": 6.41, "between_eV": [6.358, 6.708], "found": "where the spare energy vanishes, by interpolation", "the_Co_leaves_just_above_it_as": "Co", "ratio_to_the_frozen_removal_energy": 1.08}, "the_kicked_atoms": {"about": "In r²SCAN, before the kick. Bonds are judged by distance, up to 1.25 times the covalent radii's sum, but none is counted between a compound's cations, and only one for an H on a non-metal. Bader's charges scatter by about 0.1 e between like atoms.", "kicked_mass_Da": 58.9, "depth_of_the_Co_under_the_highest_atom_Å": 0.0, "bonds_to_the_rest_Å": {"Co–Co": [2.41, 2.41, 2.41, 2.46, 2.46, 2.46, 2.46, 2.46, 2.46]}, "Bader_charges_e": {"the_kicked_Co": -0.02, "mean_of_the_atoms_that_hold_it": {"Co": -0.01}}, "the_slab's_moment_μB": 106.41}, "frozen_removal_energy": {"about": "The energy to take the kicked atoms far away with every atom frozen, theirs and the slab's, as single points on the r²SCAN structure. The slab and the free atoms are each neutral, and each the lowest that a few starting spins led to. The other methods start from r²SCAN's electronic states, and only rVV10 has long-range dispersion. Nothing relaxes, so it's more than a desorption energy.", "eV": {"r²SCAN": 5.96, "r²SCAN+rVV10": 6.25, "PBEsol": 7.31, "RPBE": 5.46}, "the_methods": "agree that it costs energy", "spread_eV": 1.85, "spread_%_of_r²SCAN's": 31.0, "moments_in_r²SCAN_μB": {"free Co": 3, "the slab that is left": 105.21}, "note": "The slab that is left has 96.5 μB in PBEsol and 97.1 μB in RPBE."}, "trials_in_r²SCAN": [{"kick_eV": 6.358, "outcome": "Co comes clear, but would fall back", "after_fs": 209, "steps_calculated": 56, "highest_rise_Å": 4.46, "kinetic_energy_along_the_normal_eV": 0.17, "binding_that_remains_eV": 0.23, "spare_eV": -0.06, "drift_of_the_total_energy_%_of_the_kick": 0.1}, {"kick_eV": 6.708, "outcome": "Co leaves", "after_fs": 175, "steps_calculated": 52, "highest_rise_Å": 4.53, "kinetic_energy_along_the_normal_eV": 0.52, "binding_that_remains_eV": 0.22, "spare_eV": 0.3, "drift_of_the_total_energy_%_of_the_kick": 0.1}, {"kick_eV": 8.647, "outcome": "Co leaves", "after_fs": 120, "steps_calculated": 52, "highest_rise_Å": 4.63, "kinetic_energy_along_the_normal_eV": 2.52, "binding_that_remains_eV": 0.21, "spare_eV": 2.33, "drift_of_the_total_energy_%_of_the_kick": -0.1}], "the_slowest_flight_that_left": {"about": "In r²SCAN, after the kick of 6.708 eV. The rise, the kinetic energy and the pull are along the normal, for the centre of mass of the kicked atoms with any ligands that hung on them, less any that have broken away. Their moment is that within the PAW spheres, which hold only part of it.", "columns": ["fs", "rise_Å", "kinetic_energy_eV", "the_cell's_potential_energy_eV", "pull_back_eV_per_Å", "moment_μB"], "rows": [[12.77, 0.59, 6.17, 0.54, 1.19, 2.05], [23.0, 1.04, 5.47, 1.18, 1.77, 2.18], [36.3, 1.57, 4.42, 2.15, 2.11, 2.26], [48.68, 2.02, 3.49, 3.03, 2.05, 2.29], [65.88, 2.55, 2.42, 4.07, 1.83, 2.32], [86.93, 3.08, 1.54, 5.02, 1.42, 2.39], [108.7, 3.52, 1.03, 5.55, 0.9, 2.5], [140.84, 4.05, 0.69, 5.77, 0.47, 2.5], [175.39, 4.53, 0.52, 5.99, 0.26, 2.48]], "hardest_pull_eV_per_Å": 2.13, "at_a_rise_of_Å": 1.66, "as_Co_comes_clear": {"angle_from_the_normal_deg": 2, "kinetic_energy_of_its_sideways_motion_eV": 0.0, "kinetic_energy_of_the_slab_eV": 0.2, "largest_move_of_an_atom_of_the_slab_Å": 0.21}}, "least_energy_of_a_particle_that_could_give_the_kick": {"about": "By the kinematics of one elastic head-on collision, from the r²SCAN threshold. They hold only for one direct hit from behind the atom, as by an electron that has crossed a thin foil, and aren't thresholds for a plasma's ions.", "an_ion_eV": {"He": 26.9, "Ne": 8.44, "Ar": 6.66, "Kr": 6.61, "Xe": 7.5}, "an_electron_keV": 150.0}, "tests_of_the_method": {"The frozen removal energy in r²SCAN on a Γ-centred 5×5 mesh": {"eV": 6.0, "difference_eV": 0.04, "difference_%": 0.7}}, "structure": {"about": "In Å, with atoms counted from 0.", "cell": [[8.533, 0.0, 0.0], [-4.267, 7.39, 0.0], [0.0, 0.0, 22.0]], "symbols": ["Co", "Co", "Co", "Co", "Co", "Co", "Co", "Co", "Co", "Co", "Co", "Co", "Co", "Co", "Co", "Co", "Co", "Co", "Co", "Co", "Co", "Co", "Co", "Co", "Co", "Co", "Co", "Co", "Co", "Co", "Co", "Co", "Co", "Co", "Co", "Co", "Co", "Co", "Co", "Co", "Co", "Co", "Co", "Co", "Co", "Co", "Co", "Co", "Co", "Co", "Co", "Co", "Co", "Co", "Co", "Co", "Co", "Co", "Co", "Co"], "positions": [[-1.422, 4.927, 2.0], [2.844, 0.0, 2.0], [0.711, 1.232, 2.0], [0.711, 3.695, 2.0], [0.711, 6.158, 2.0], [2.844, 2.463, 2.0], [2.844, 4.927, 2.0], [7.111, 0.0, 2.0], [4.978, 1.232, 2.0], [4.978, 3.695, 2.0], [-3.556, 6.158, 2.0], [-1.422, 2.463, 2.0], [-0.711, 3.695, 4.002], [-0.711, 6.158, 4.002], [1.422, 0.0, 4.002], [1.422, 2.463, 4.002], [1.422, 4.927, 4.002], [3.556, 1.232, 4.002], [3.556, 3.695, 4.002], [3.556, 6.158, 4.002], [5.689, 0.0, 4.002], [5.689, 2.463, 4.002], [-2.844, 4.927, 4.002], [-0.711, 1.232, 4.002], [-1.416, 4.938, 6.018], [2.851, 0.011, 6.018], [0.717, 1.243, 6.018], [0.717, 3.706, 6.018], [0.717, 6.17, 6.018], [2.851, 2.474, 6.018], [2.851, 4.938, 6.018], [7.117, 0.011, 6.018], [4.984, 1.243, 6.018], [4.984, 3.706, 6.018], [-3.549, 6.17, 6.018], [-1.416, 2.475, 6.018], [-0.713, 3.693, 8.064], [-0.713, 6.156, 8.063], [1.42, -0.003, 8.064], [1.42, 2.46, 8.063], [1.42, 4.924, 8.065], [3.554, 1.229, 8.064], [3.554, 3.692, 8.063], [3.554, 6.155, 8.064], [5.687, -0.003, 8.065], [5.687, 2.46, 8.063], [-2.846, 4.924, 8.063], [-0.713, 1.229, 8.064], [-1.424, 4.924, 10.004], [2.843, -0.002, 10.005], [0.71, 1.23, 10.005], [0.709, 3.692, 10.005], [0.709, 6.156, 10.005], [2.843, 2.461, 10.005], [2.843, 4.924, 10.004], [7.11, -0.002, 10.004], [4.976, 1.23, 10.005], [4.976, 3.693, 10.005], [-3.557, 6.156, 10.004], [-1.424, 2.461, 10.005]], "held_atoms": [0, 1, 2, 3, 4, 5, 6, 7, 8, 9, 10, 11, 12, 13, 14, 15, 16, 17, 18, 19, 20, 21, 22, 23], "kicked_atoms": [48], "direction_of_the_kick": [0, 0, 1], "moves_of_over_0.2_Å_by_the_end_of_the_trial_at_6.708_eV": {"Co 37": [0.0, -0.01, 0.21], "Co 48": [0.02, 0.04, 4.53]}}, "run_times": ["r²SCAN relaxation in VASP, 2 runs (60 atoms): 2,909 to 3,679 s each on 32 vCPUs (AMD EPYC).", "single point in VASP (r²SCAN), 7 runs (59 to 60 atoms): 744 to 5,220 s each on 32 vCPUs (AMD EPYC, Intel Xeon).", "single points of a free atom or molecule in VASP, in several spin states (r²SCAN) (1 atoms): 678 s on 16 vCPUs (AMD EPYC).", "a leg of a r²SCAN trajectory in VASP, 14 runs (60 atoms): 1,979 to 7,095 s each on 32 vCPUs (AMD EPYC, Intel Xeon).", "single points in VASP (r²SCAN, r²SCAN+rVV10, PBEsol, RPBE), 2 runs (59 to 60 atoms): 1,009 to 1,857 s each on 32 vCPUs (AMD EPYC).", "single points of a free atom or molecule in VASP, in several spin states (r²SCAN, r²SCAN+rVV10, PBEsol, RPBE) (1 atoms): 903 s on 16 vCPUs (AMD EPYC).", "r²SCAN single point in VASP, with Bader's charges by critic2 (60 atoms): 752 s on 32 vCPUs (AMD EPYC)."]}